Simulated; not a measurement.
{"formula": "V6InAl", "space_group": "Pm-3", "property": "band gap", "method": {"name": "HSE06, without phonons or spin–orbit coupling", "program": "dft", "known_error": "In our tests HSE06 closed several narrow gaps, of up to 0.3 eV, and an optical one of 0.75 eV. A zero can also be false where the real crystal has a lower symmetry."}, "notes": ["The remaining notes are on the crystal's structure and ground state.", "r²SCAN can give a metal moments that are too large, or that the real one lacks, and can choose the wrong order."], "caution": "The crystal's structure or ground state is in some doubt; see the notes after the results.", "structure": {"cell": {"a": 4.943}, "sites": [["V", "6f", 0.2577, 0, 0.5], ["In", "1a", 0, 0, 0], ["Al", "1b", 0.5, 0.5, 0.5]], "relaxed_in": "r²SCAN", "starting_structure": "a guess, made by putting other elements into another crystal's structure, and relaxing or resizing it with learned potentials"}, "values": {"band_gap_eV": 0.0}, "ground_state": {"method": "r²SCAN", "program": "dft", "energy_above_hull_meV_per_atom": 86, "band_gap_eV": 0.0, "magnetic_order": "antiferromagnetic"}, "notes_on_the_results": {"notes": ["The remaining notes are on the crystal's structure and ground state.", "In its magnetic order, a distortion strains the crystal by up to 1.0% and shifts atoms by up to 0.05 Å, which is averaged out in the structure that is given."]}, "run_times": {"this_property": ["HSE06 single point with band energies (8 atoms, 128 k-points, bands at 7 k-points, spin-polarised): 2.6 min on 16 vCPUs (Intel Xeon).", "HSE06 single point (8 atoms, 128 k-points, spin-polarised): 83 s on 16 vCPUs (Intel Xeon).", "Together these used 63 vCPU-minutes."]}}